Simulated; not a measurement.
{"formula": "K3TlMn2Cl9", "space_group": "P-3m1", "property": "magnetic ground state among collinear orders", "method": {"name": "r²SCAN+U+rVV10 (U = 1.7 eV on Mn)", "program": "dft", "known_error": "On oxides and halides with a U in our tests, it told rightly whether a magnet has a net moment or is an antiferromagnet in 158 of 184, missed measured ordered moments by 0.3 μB on average, and gave an order to 10 of 11 that really have none. Its competing phases and elements may have used any of our builds. Put on one zero, their energies agreed within 0.13 meV per atom in nine of ten, but about one magnetic run in fifty ended in another state."}, "notes": ["The moments are spins alone, and a site's is that within a sphere whose radius is about 0.4 of its atom's shortest bond.", "A label such as Cl2 counts that element's sites, in the structure's order.", "The values with spin–orbit coupling rest on a further run, with no atom moved and the spins started along c. All the others leave it out."], "caution": "Some of these results are doubtful; see the notes after them.", "structure": {"cell": {"a": 7.18, "c": 9.203}, "sites": [["K", "1a", 0, 0, 0], ["K", "2d", "1/3", "2/3", 0.2928], ["Tl", "1b", 0, 0, 0.5], ["Mn", "2d", "1/3", "2/3", 0.8426], ["Cl", "3e", 0.5, 0, 0], ["Cl", "6i", 0.1717, 0.8283, 0.6915]], "relaxed_in": "r²SCAN+U+rVV10 (U = 1.7 eV on Mn)", "starting_structure": "a calculated one from the Alexandria database"}, "values": {"magnetic_order": "antiferromagnetic", "kind_of_order_is_decided_in_this_method": true, "net_moment_μB_per_formula_unit": 0.0, "site_moments_μB": {"Tl": [0.2, -0.2], "Mn": [4.34, -4.34], "Cl2": [0.03, -0.03]}, "with_spin_orbit": {"sizes_of_spin_moments_μB": {"Tl": 0.2, "Mn": 4.33}}, "without_it_on_the_same_k_points": {"sizes_of_spin_moments_μB": {"Tl": 0.2, "Mn": 4.34}}, "list_of_orders": [{"order": "the ground state's order (spins opposed in all of the Mn–Mn pairs at 5.07 Å and none at 7.57 Å)", "energy_meV_per_magnetic_atom": -15.4}, {"order": "parallel spins", "energy_meV_per_magnetic_atom": 0}, {"order": "spins opposed in 2/3 of the Mn–Mn pairs at 5.07 Å and 2/3 at 7.57 Å", "energy_meV_per_magnetic_atom": 18.4}, {"order": "spins opposed in 1/3 of the Mn–Mn pairs at 5.07 Å and 2/3 at 7.57 Å", "energy_meV_per_magnetic_atom": 26}]}, "ground_state": {"method": "r²SCAN+U+rVV10", "program": "dft", "energy_above_hull_meV_per_atom": 79}, "notes_on_the_results": {"notes": ["By their coarse meshes of k-points, the list's energies can be several meV off.", "The crystal's relaxation moved far from the starting structure.", "Spins are opposed in all of the Mn–Mn pairs at 5.06 Å and in none at 7.18 Å. The spins form (001) layers 2.9 to 6.3 Å apart, two up and two down. The pairs that Cl bridges at over 140° are Mn–Cl–Mn at 5.06 Å (180°), all opposed.", "This is the lowest state found from 13 collinear starts. The list's distances and energies, per Mn, are from rougher runs with fewer k-points, on the structure relaxed from parallel spins. With the two compared states relaxed and with the full k-points, this state lies 17.1 meV per Mn below parallel spins. The list leaves out further states, from +44 up.", "The electrons with a U may settle in several states, and this is the lowest that a search found in this cell.", "The crystal comes out as a metal with its U, which suits insulators: a U favours moments, and an order of charges or orbitals that would open a gap can be missed."]}}